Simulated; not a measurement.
{"material": "amorphous Fe₆₄B₂₉Sc₇", "nominal_atomic_percent": {"B": 29.0, "Fe": 64.0, "Sc": 7.0}, "how_its_cells_were_made": "The learned potential PET-OMat-S 1.0 cooled 4 melts of about 100 atoms (starting temperature 2300 to 2600 K) at 64 to 72 K/ps, with its pressure corrected to DFT's, to 45% of their starting temperature, and then to 300 K in a few ps. VASP, in r²SCAN at one k-point, with collinear spin from a ferromagnetic start, then relaxed each glass's atoms and volume at 0 K. So fast a quench leaves more disorder than a real glass has, and the composition may really crystallise or unmix.", "cell": "Number 1 of 4. One cell's values scatter about the glass's.", "atoms_in_the_cell": {"B": 29, "Fe": 64, "Sc": 7}, "structure": {"method": "A learned potential's quench, relaxed in r²SCAN by VASP.", "cubic_cell_side_angstrom": 10.205, "positions_angstrom": {"B": [[9.32, 8.36, 3.3], [1.31, 1.93, 1.71], [7.17, 6.25, 1.65], [5.18, 0.17, 6.37], [5.05, 2.9, 9.16], [2.81, 5.05, 0.05], [3.86, 6.75, 2.35], [7.34, 4.41, 4.22], [7.02, 8.85, 8.54], [1.24, 7.0, 7.97], [9.82, 6.91, 8.68], [4.57, 2.25, 2.38], [9.67, 1.27, 4.6], [8.52, 0.94, 5.89], [4.33, 7.18, 3.94], [6.69, 5.71, 8.12], [9.11, 10.14, 0.88], [0.44, 10.0, 8.46], [3.99, 6.22, 5.3], [3.23, 5.2, 1.81], [1.57, 7.92, 2.95], [8.39, 3.08, 9.13], [10.15, 3.32, 8.82], [8.3, 7.38, 5.66], [2.01, 9.02, 1.45], [2.45, 2.35, 6.57], [1.16, 5.15, 5.28], [9.95, 1.35, 1.39], [1.04, 4.37, 3.71]], "Fe": [[2.16, 6.91, 1.14], [4.75, 6.17, 0.67], [0.52, 0.6, 6.32], [5.87, 3.26, 5.29], [0.07, 8.53, 1.52], [7.28, 8.72, 3.97], [8.19, 2.63, 4.73], [8.01, 6.45, 3.65], [1.31, 1.76, 8.17], [3.07, 4.04, 5.44], [0.01, 6.41, 2.67], [9.5, 1.35, 9.46], [6.79, 7.07, 9.89], [5.61, 0.03, 2.49], [4.86, 5.06, 8.9], [1.06, 2.64, 5.01], [7.55, 5.27, 6.13], [7.91, 1.85, 1.1], [0.31, 7.34, 4.82], [4.5, 2.25, 7.19], [6.55, 0.71, 4.6], [3.03, 6.68, 8.94], [9.21, 9.39, 5.12], [2.59, 8.12, 5.05], [2.37, 6.16, 6.6], [6.12, 6.93, 5.14], [0.07, 8.44, 7.1], [8.92, 2.74, 7.07], [8.52, 0.38, 2.94], [0.88, 3.9, 7.06], [8.52, 0.02, 7.75], [8.26, 4.45, 2.4], [0.92, 5.29, 9.21], [8.71, 5.02, 8.56], [10.0, 6.01, 6.71], [5.5, 0.01, 8.37], [6.64, 3.68, 7.83], [9.44, 4.69, 4.7], [3.48, 8.83, 2.86], [7.08, 9.89, 0.19], [10.02, 2.73, 2.95], [1.19, 8.22, 9.56], [3.17, 0.9, 1.67], [2.98, 3.89, 8.24], [5.42, 1.55, 0.6], [9.02, 8.73, 9.53], [9.19, 6.2, 0.49], [6.77, 1.49, 6.71], [4.91, 9.03, 4.81], [6.95, 1.7, 9.01], [1.73, 2.96, 10.17], [5.76, 7.64, 2.41], [5.01, 5.01, 6.59], [6.99, 9.13, 6.35], [1.2, 4.63, 1.59], [1.26, 0.3, 0.22], [2.59, 3.12, 2.87], [2.44, 6.0, 3.71], [4.03, 3.53, 0.76], [6.58, 2.56, 2.92], [7.98, 7.27, 7.66], [7.96, 8.23, 1.7], [9.54, 3.64, 0.57], [3.51, 1.4, 9.36]], "Sc": [[3.77, 1.32, 4.58], [2.78, 9.67, 7.41], [5.11, 4.89, 3.31], [4.19, 8.92, 0.21], [5.02, 7.58, 7.44], [6.72, 4.22, 0.33], [1.11, 0.1, 3.39]]}}, "density": {"method": "The volume that VASP's r²SCAN gave after the learned potential's quench.", "known_error": "Against 31 measured amorphous metals it was 3% high on average, and its root-mean-square error in a change was 9%.", "g_per_cm3": 6.57}}